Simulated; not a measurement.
{"formula": "Rb2LiAl3H12", "space_group": "R-3m", "property": "relaxed structure and formation energy", "method": {"name": "r²SCAN", "program": "dft", "known_error": "On compounds other than oxides and halides in our tests, it missed measured formation enthalpies by 0.06 eV per atom and volumes by 1.6% on average. Its competing phases and elements may have used any of our builds. Put on one zero, their energies agreed within 0.13 meV per atom in nine of ten, but about one magnetic run in fifty ended in another state."}, "notes": ["A learned potential took the relaxation's first steps, and DFT finished it. No distortion of lower symmetry was looked for, except any that an order of spins or orbitals brings, so the crystal may be unstable against one.", "The hull is built from a list of measured and predicted phases of these elements, in the same method. Most of those were relaxed by a learned potential and then loosely by DFT, which in a few left the potential's cell as it was.", "The formation energy leaves out zero-point energy, which matters with so much hydrogen.", "A label such as H1 counts that element's sites, in the structure's order.", "The formation energy is relative to bcc Rb, bcc Li, fcc Al and H₂ molecules.", "Our list of phases has no other structure of this formula, so none was compared.", "The gap in r²SCAN is typically 20 to 30% too narrow, by our tests."], "values": {"formation_energy_eV_per_atom": -0.262, "energy_above_hull_meV_per_atom": 1, "cohesive_energy_eV_per_atom": 2.59, "band_gap_eV": 3.75, "gap_is_direct": true, "least_direct_gap_eV": 3.75, "density_g_per_cm3": 2.17, "volume_Å3_per_atom": 11.51, "magnetic_order": "none", "dimensions_of_bonding": 3, "is_polar": false, "nearest_neighbours_Å": {"Al–H": 1.68, "Li–H": 1.98, "Rb–H": 2.84}, "neighbours": {"Rb": "15 H at 2.84 to 3.32 Å", "Li": "6 H at 1.98 Å [LiH₆ octahedron]", "Al": "6 H (2 at 1.68 and 4 at 1.75 Å) [AlH₆ octahedron, angles 85 to 95°]", "H1": "2 Al at 1.75 Å (141° apart) and 2 Rb at 2.92 and 3.20 Å", "H2": "1 Al at 1.68 Å, 1 Li at 1.98 Å and 3 Rb (1 at 2.84 and 2 at 3.32 Å)"}, "shortest_distances_of_other_pairs_Å": {"Al–Al": 3.3, "Li–Al": 3.34, "Rb–Al": 3.85, "Rb–Li": 3.88, "Rb–Rb": 3.97}, "lowest_mixture_of_other_formulas": [{"formula": "RbAlH4", "space_group": "Pnma", "share_of_atoms": 0.667, "formation_energy_eV_per_atom": -0.281, "structure_is_from": "the Materials Project"}, {"formula": "LiAlH4", "space_group": "P2_1/c", "share_of_atoms": 0.333, "formation_energy_eV_per_atom": -0.227, "structure_is_from": "our own calculations"}], "energy_above_that_mixture_meV_per_atom": 1}, "structure": {"cell": {"a": 6.598, "c": 16.491}, "sites": [["Rb", "6c", 0, 0, 0.3795], ["Li", "3a", 0, 0, 0], ["Al", "9d", 0.5, 0, 0.5], ["H", "18h", 0.1303, 0.8697, 0.1801], ["H", "18h", 0.1445, 0.8555, 0.934]], "relaxed_in": "r²SCAN", "before_relaxation": {"source": "a guess, made by putting other elements into another crystal's structure, and relaxing or resizing it with learned potentials", "space_group": "R-3m", "cell": {"a": 6.62, "c": 16.451}, "sites": [["Rb", "6c", 0, 0, 0.3764], ["Li", "3a", 0, 0, 0], ["Al", "9d", 0.5, 0, 0.5], ["H", "18h", 0.1278, 0.8722, 0.1807], ["H", "18h", 0.1431, 0.8569, 0.9339]]}}, "notes_on_the_results": {"notes": ["Through its 6 H, Li shares corners with 6 Al. Through its 6 H, Al shares corners with 2 Li and 4 Al (Al–H–Al 141°). That count leaves out Rb.", "The relaxed crystal is itself among the listed phases, one built by analogy with a form of Rb₂LiAl₃F₁₂.", "No moments survive from a start with parallel spins.", "The band gap is direct, at Γ."]}, "run_times": {"relaxation_and_ground_state": ["The learned potential PET-MAD, first guess at the structure, which DFT may not use (18 atoms): 10 s on 4 vCPUs (Intel Xeon).", "r²SCAN single point, 2 runs (18 atoms): 7 s (50 k-points, spin-polarised) and 9 s (6×6×6 k-mesh) on 4 vCPUs (Intel Xeon).", "r²SCAN relaxation (18 atoms, 50 k-points, 6 steps): 10 s on 4 vCPUs (Intel Xeon).", "r²SCAN single point with band energies, 2 runs (18 atoms, 4×4×4 k-mesh): 6 s (bands at 9 k-points) and 13 s (bands at 50 k-points) on 4 vCPUs (Intel Xeon).", "Together these used 3.7 vCPU-minutes."]}}